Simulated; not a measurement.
{"formula": "La3Mg7Zn4", "space_group": "C2/m", "property": "magnetic ground state among collinear orders", "method": {"name": "r²SCAN", "program": "dft", "known_error": "On metals with no moment on V to Ni or in an f shell in our tests, it told rightly whether a magnet has a net moment or is an antiferromagnet in 4 of 7, gave moments to 7 of 18 that have no magnetic order, and made weak magnets' moments several times too large. Its competing phases and elements may have used any of our builds. Put on one zero, their energies agreed within 0.13 meV per atom in nine of ten, but about one magnetic run in fifty ended in another state."}, "notes": ["The moments are spins alone, and a site's is that within a sphere whose radius is about 0.4 of its atom's shortest bond.", "A label such as La1 counts that element's sites, in the structure's order."], "caution": "Some of these results are doubtful; see the notes after them.", "values": {"magnetic_order": "ferromagnetic", "kind_of_order_is_decided_in_this_method": false, "net_moment_μB_per_formula_unit": 0.57, "magnetisation_T": 0.02, "site_moments_μB": {"La1": 0.09}, "spin_polarisation_at_fermi_level_percent": -13, "list_of_orders": [{"order": "parallel spins", "energy_meV_per_magnetic_atom": 0}, {"order": "no moments", "energy_meV_per_magnetic_atom": 10.4}]}, "structure": {"cell": {"a": 17.232, "b": 4.771, "c": 9.641, "beta": 123.09}, "sites": [["La", "2a", 0, 0, 0], ["La", "4i", 0.2997, 0, 0.2866], ["Mg", "2c", 0, 0, 0.5], ["Mg", "4i", 0.1598, 0, 0.4312], ["Mg", "4i", 0.3305, 0, 0.9751], ["Mg", "4i", 0.4945, 0, 0.693], ["Zn", "4i", 0.131, 0, 0.8477], ["Zn", "4i", 0.3431, 0, 0.7142]], "relaxed_in": "r²SCAN", "starting_structure": "a calculated one from the Alexandria database"}, "ground_state": {"method": "r²SCAN", "program": "dft", "energy_above_hull_meV_per_atom": 35}, "notes_on_the_results": {"notes": ["By their coarse meshes of k-points, the list's energies can be several meV off.", "The polarisation is averaged over about 0.1 eV, and is negative since it favours the minority spin.", "The magnetic order is undecided, since no order with opposed spins was tried. The values are for parallel spins. DFT often gives a metal weak moments that the real one lacks, so this one's may not be real.", "This is the lowest state found from two collinear starts. The list's distances and energies, per magnetic atom, are from rougher runs with fewer k-points, on the structure relaxed from parallel spins. With the full k-points, and relaxed only where that promised a gain, the best other state lies 4.1 meV per magnetic atom higher. Most of the moment lies outside the spheres of the atoms that count as magnetic, so these energies aren't couplings between those atoms' spins. The atoms that count as magnetic here are 1/3 of the La."]}}